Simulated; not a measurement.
{"formula": "CaGeP2", "space_group": "C2/c", "property": "effective masses", "method": {"name": "r²SCAN without spin–orbit coupling or phonons, as the bare bands' conductivity masses, averaged over each edge's carriers at 300 K", "program": "The DFT code and BoltzTraP2 26.3.1", "known_error": "In our tests against HSE06 with spin–orbit coupling, r²SCAN's mean masses were 8% off for the electrons of 12 semiconductors and 13% off for the holes of nine, which were mostly too light."}, "notes": ["A carrier's mass is the harmonic mean over directions.", "The distance to the next band is the least at one k-point, among the states within 0.1 eV of the edge.", "The remaining notes are on the crystal's structure and ground state.", "The gap in r²SCAN is typically 20 to 30% too narrow, by our tests."], "values": {"electron_mass_mₑ": 0.61, "electron_masses_by_direction_mₑ": {"at 13° from a": 0.39, "along b": 0.48, "at 13° from the normal to the ab plane": 4.5}, "electron_density_of_states_mass_mₑ": 1.1, "effective_density_of_conduction_states_at_300_K_per_cm3": 2.8e+19, "conduction_bottom_at": "Γ", "distance_to_the_next_conduction_band_eV": 0.0, "hole_mass_mₑ": 1.7, "hole_masses_by_direction_mₑ": {"along b": 1.2, "at 5° from the normal to the bc plane": 1.7, "at 5° from c": 2.6}, "hole_density_of_states_mass_mₑ": 3.2, "effective_density_of_valence_states_at_300_K_per_cm3": 1.4e+20, "valence_top_at": "Γ", "distance_to_the_next_valence_band_eV": 0.0}, "structure": {"cell": {"a": 10.515, "b": 10.273, "c": 13.557, "beta": 100.88}, "sites": [["Ca", "8f", 0.0074, 0.1672, 0.3886], ["Ca", "8f", 0.2036, 0.4598, 0.1255], ["Ge", "8f", 0.1019, 0.1858, 0.6522], ["Ge", "8f", 0.1411, 0.4385, 0.8458], ["P", "4e", 0, 0.4101, 0.25], ["P", "4e", 0, 0.9465, 0.25], ["P", "8f", 0.0143, 0.3445, 0.9501], ["P", "8f", 0.1818, 0.0351, 0.5504], ["P", "8f", 0.241, 0.197, 0.2424]], "relaxed_in": "r²SCAN", "starting_structure": "a calculated one from the Alexandria database"}, "ground_state": {"method": "r²SCAN", "program": "dft", "energy_above_hull_meV_per_atom": 75, "magnetic_order": "none"}, "run_times": {"this_property": ["r²SCAN single point with band energies, 6 runs (32 atoms, 16 k-points): from 13 s (bands at 23 k-points) to 85 s (bands at 320 k-points) on 16 vCPUs (AMD EPYC), summing to 5.1 min.", "r²SCAN single point with band energies (32 atoms, 16 k-points, bands at 1 k-point): 19 s on 4 vCPUs (AMD EPYC).", "BoltzTraP2, band interpolation and Boltzmann transport (32 atoms, 11 bands, 678 irreducible k-points): 11 s on 4 vCPUs (Intel Xeon).", "Together these used 83 vCPU-minutes."]}}